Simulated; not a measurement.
{"formula": "Ac2ZrP2N6", "space_group": "R-3m", "property": "refractive index and optical absorption", "method": {"name": "r²SCAN by independent particles, moved to HSE06's gap, without excitons, local fields, phonons or spin–orbit coupling", "program": "dft", "known_error": "In our tests on 54 crystals with direct gaps over 1.2 eV, it missed the refractive index measured below the gap by 3% on average, while Abbe numbers were about a quarter too high, and absorption near the edge was often only half the measured."}, "notes": ["The onsets share the error of HSE06's gap. In our tests on 150 semiconductors to which it gave 1 to 4 eV, HSE06 missed the measured gap by 0.3 eV on average, and was up to about 1 eV too narrow in ionic ones.", "The remaining notes are on the crystal's structure and ground state.", "The gap in r²SCAN is typically 20 to 30% too narrow, by our tests."], "caution": "Some of these results are doubtful; see the notes after them.", "values": {"refractive_index_at_long_wavelengths": 2.51, "electronic_permittivity": 6.32, "refractive_index_at_589_nm": 2.63, "refractive_index_at_589_nm_by_polarisation": {"across c": 2.66, "along c": 2.57}, "birefringence_at_long_wavelengths": 0.089, "birefringence_at_589_nm": 0.089, "abbe_number": 18, "onset_of_direct_absorption_at_1_per_μm_eV": 3.41, "onset_above_band_gap_eV": 0.72, "onset_of_direct_absorption_at_10_per_μm_eV": 4.0, "direct_absorption_at_589_nm_per_μm": 0, "efficiency_of_an_ideal_solar_cell_0.5_μm_thick_by_direct_absorption_percent": 1.4}, "structure": {"cell": {"a": 5.706, "c": 16.549}, "sites": [["Ac", "6c", 0, 0, 0.2331], ["Zr", "3a", 0, 0, 0], ["P", "6c", 0, 0, 0.4366], ["N", "18h", 0.1587, 0.8413, 0.5877]], "relaxed_in": "r²SCAN", "starting_structure": "a calculated one from the Alexandria database"}, "ground_state": {"method": "r²SCAN", "program": "dft", "energy_above_hull_meV_per_atom": 0, "magnetic_order": "none"}, "notes_on_the_results": {"notes": ["Every transition is moved up by 0.60 eV, which makes the least direct gap 3.08 eV, as in HSE06. The band gap in HSE06 is 2.69 eV, and without phonons nothing is absorbed between the two.", "The transition across r²SCAN's least direct gap, at Γ, is forbidden or nearly so: its Kane energy 2|p|²/m is under 0.01 eV. The first transition at that point whose mean Kane energy is 1 eV or more lies 0.78 eV higher.", "Direct absorption that is under 1 per μm, but can still matter in a thick piece, begins at the least direct gap of 3.08 eV.", "Some polarisation reaches 1 per μm at 3.34 eV, and at 3.55 eV all of them do, a spread of 0.21 eV. By axis, it is first reached at 3.55 eV across c and 3.34 eV along c.", "Up to 10 eV, the mean ε₂, smoothed by 0.1 eV, has peaks of 9.7 at 5.5 eV and 8.3 at 8.4 eV.", "Sunlight (AM1.5G) offers 4.1 mA/cm² above the band gap of 2.69 eV, of which a film 500 nm thick on a mirror, with no reflection at its front, absorbs 0.6 by direct transitions. With only the radiative loss of a perfect absorber with that gap, a film's efficiency would be 1.4%. With so indirect a gap a real film also absorbs with a phonon's help, as silicon does, and could be far more efficient.", "Spin–orbit coupling, which is left out, narrows the least direct gap by 0.08 eV, and may move the onsets by as much."]}, "run_times": {"this_property": ["HSE06 single point with band energies (11 atoms, 4×4×4 k-mesh, bands at 1 k-point): 31 s on 16 vCPUs (Intel Xeon).", "r²SCAN single point with independent-particle optics, 2 runs (11 atoms, 100 k-points): 14 s (1 k-point for the optics, 46 empty bands) and 4.5 min (63 empty bands, k·p interpolation between the k-points) on 4 vCPUs (Intel Xeon).", "Together these used 27 vCPU-minutes."]}}